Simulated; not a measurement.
{"formula": "In2O3", "space_group": "Ia-3", "property": "a dopant's or impurity's charge states, levels and formation energy", "of": {"defect": "Cd on In's site", "site": ["In", "24d", 0.2839, 0, 0.25]}, "series": ["Guests on In's site in In2O3 (Ia-3)", "Cd on In's site in different crystals"], "results": {"r²SCAN": {"method": {"name": "r²SCAN supercell at one k-point, searched from several starting structures in PBEsol, corrected for its size, and set against HSE06's band edges, with the energies of the states that are stable or nearly so from a larger supercell of 160 atoms", "program": "VASP 6.6.1 for the supercells and the alignment of the band edges, and our DFT code for the host's permittivities, gap in HSE06 and competing phases, with our own scripts for the search, the relaxations and the size correction", "known_error": "As it's run here, 23 levels of single acceptors were 0.20 eV from measured ones on average, or 48% of their mean depth, and mostly too deep. It gave no value for 1 more, which may be the harder ones. The tests of the method as it's run here weren't blind: the calculation, and our rules for which values count, were refined after results on those cases had been seen, though nothing was fitted to them. With earlier builds and no larger supercell, a blind test missed our pass mark on 15 acceptors, whose depths were 0.20 eV from measured ones on average (75% of the mean depth), and mostly too large. Formation energies were checked only for 8 interstitial 3d metals in Si, and were 0.43 eV (16%) from measured ones on average, and mostly too low.", "formation_energies": "They are VASP's, all lowered by 0.05 eV, which is our DFT code's difference from it on single points at a charge of −1, each with its own elements. That is because VASP's PAW files here are lighter."}, "values": {"host_band_gap_in_HSE06_eV": 2.6, "stable_charges": null, "transition_levels": [{"charges": "0/-1", "above_valence_band_eV": null, "below_conduction_band_eV": null}], "formation_energy_with_fermi_level_at_valence_band_top_eV": {"0": null, "-1": 3.0}, "formation_energy_with_fermi_level_in_mid_gap_eV": 1.7, "growth_for_these_energies": {"favours_the_defect": "most", "chemical_potentials_from_elements_at_0_K_eV": {"Cd": -1.54, "In": -2.98}, "in_equilibrium_with": ["O₂ gas at 1000 K and 1 bar", "solid CdIn₂O₄ from the Materials Project"]}}, "bader_charges": {"method": "Bader's partition of r²SCAN's density in our DFT code, on VASP's structures and spins, in units of e. They are usually much smaller than formal charges.", "by_the_cell's_charge": {"+1": {"guest": 1.42, "atom_that_it_replaces": 1.95, "nearest_neighbours": [{"element": "O", "count": 6, "mean_charge": -1.16, "in_the_perfect_crystal": -1.3}]}, "−1": {"guest": 1.3, "atom_that_it_replaces": 1.95, "nearest_neighbours": [{"element": "O", "count": 6, "mean_charge": -1.3, "in_the_perfect_crystal": -1.3}]}}}, "second_code": {"method": "Our DFT code repeated the stable states in r²SCAN as single points on VASP's structures and spins, with its own PAW files and its own energies of the elements. It then searched each for a lower electronic state, with the spin free and the atoms held. The structures, the band edges, any change in a larger supercell and any hydrogen-like estimate are taken from the first calculation, so those aren't checked.", "formation_energy_from_the_elements_in_mid_gap": {"VASP_eV": 3.2, "dft_eV": 3.15, "difference_as_percent": -1.6}, "search_by_charge": {"+1": "It found no state more than 0.05 eV lower.", "−1": "It found no state more than 0.05 eV lower."}}}, "HSE06": {"method": {"name": "HSE06 supercell at one k-point, with the atoms relaxed from where r²SCAN left them after a search in PBEsol, and also from where the other hybrid did, and corrected for its size, with r²SCAN's changes of energy in a larger supercell of 160 atoms", "program": "Our DFT code, after the semilocal runs in VASP 6.6.1, with our own scripts for the search, the relaxations and the size correction", "known_error": "As it's run here, 22 levels of single acceptors were 0.12 eV from measured ones on average, or 29% of their mean depth. It gave no value for 2 more, which may be the harder ones. The tests of the method as it's run here weren't blind: the calculation, and our rules for which values count, were refined after results on those cases had been seen, though nothing was fitted to them."}, "values": {"host_band_gap_eV": 2.61, "stable_charges": null, "transition_levels": [{"charges": "+1/-1", "above_valence_band_eV": null, "below_conduction_band_eV": null}]}}, "DD-RSH-CAM": {"method": {"name": "DD-RSH-CAM supercell at one k-point, with the atoms relaxed from where r²SCAN left them after a search in PBEsol, and also from where the other hybrid did, and corrected for its size, with r²SCAN's changes of energy in a larger supercell of 160 atoms", "program": "Our DFT code, after the semilocal runs in VASP 6.6.1, with our own scripts for the search, the relaxations and the size correction", "known_error": "As it's run here, 20 levels of single acceptors were 0.53 eV from measured ones on average, or 122% of their mean depth, and mostly too deep. We count that as a miss. It gave no value for 4 more, which may be the harder ones. The tests of the method as it's run here weren't blind: the calculation, and our rules for which values count, were refined after results on those cases had been seen, though nothing was fitted to them."}, "values": {"host_band_gap_eV": 3.68, "stable_charges": null, "transition_levels": [{"charges": "+1/-1", "above_valence_band_eV": null, "below_conduction_band_eV": null}]}}}, "agreement": "No functional gave this defect settled charges or levels, so there are none to compare.", "formation_energy_from_the_elements_in_mid_gap": {"about": "The guest comes from its element at 0 K, and any atom that it replaces returns to its own, so no compound limits their chemical potentials. The Fermi level is in the middle of HSE06's gap, and each method has its own lowest charge there. The elements have r²SCAN's structures and magnetic orders in each method, but for weak moments and moves worth under 0.05 eV, and any change that r²SCAN found in a larger supercell is added in each. Unless it's noted otherwise, the r²SCAN and rev-vdW-DF2 values are VASP's, shifted by our DFT code's difference from it on single points in r²SCAN. The HSE06 value comes from the same code and supercells as its levels, with no dispersion forces. The rev-vdW-DF2 value comes from single points in VASP on r²SCAN's structures and spins, at each charge within 0.5 eV of the lowest in r²SCAN. HSE06's and rev-vdW-DF2's formation energies haven't been checked against measurements.", "r²SCAN": {"program": "VASP, shifted towards our DFT code", "charge": -1, "energy_eV": 3.15}, "HSE06": {"program": "our DFT code", "charge": -1, "energy_eV": 3.04, "by_charge_with_fermi_level_at_valence_band_top_eV": {"−1": 4.34}}, "rev-vdW-DF2": {"program": "VASP, shifted towards our DFT code", "charge": -1, "energy_eV": 2.98}, "agreement": {"on_the_sign": "they agree", "spread_eV": 0.17, "spread_as_percent_of_the_mean_size": 6}}, "explaining_quantities": {"about": "These are for the first supercell, and the charges that came out stable, except those whose energy is only an estimate. Each functional relaxes from the last one's structure, and stops once it's predicted to gain under 8 meV more (16 in r²SCAN, after its first step), so distances may be a few hundredths of an Å off its own minimum, or still the last one's. One k-point can split bonds that should be equal, by as much as 6% for a soft centre in a narrow gap, and so a splitting of that size doesn't show a real distortion. A guest's move off its site may be false too. Orbitals are Kohn–Sham ones at the supercell's one k-point, which misses the band edges, and count from that functional's own valence-band top with no correction for the cell's charge, so they aren't transition levels. The nearest atoms needn't all be bonded.", "host_band_edges_on_r²SCAN's_structure_with_the_mean_potentials_aligned": {"r²SCAN": {"valence_band_top_eV": 0.0, "conduction_band_bottom_eV": 1.66}, "HSE06": {"valence_band_top_eV": -0.75, "conduction_band_bottom_eV": 1.85}}, "host_static_permittivity_in_r²SCAN_principal_values": [10.5, 10.5, 10.5], "r²SCAN": {"moments_and_shares": "within VASP's atomic spheres", "nearest_atoms_of_the_replaced_atom_Å": {"O": [2.14, 2.14, 2.21, 2.21, 2.23, 2.23]}, "by_charge": {"+1": {"is_settled": false, "nearest_atoms_Å": {"O": [2.16, 2.16, 2.25, 2.25, 2.25, 2.26]}, "guest_off_its_site_Å": 0.01, "largest_move_of_a_host_atom_Å": 0.05, "the_cell's_moment_μB": 2, "moment_on_the_guest_μB": 0.13, "highest_filled_orbital": {"eV": -0.03, "percent_on_the_guest": 0}, "lowest_empty_orbital": {"eV": 0.15, "percent_on_the_guest": 9}}, "-1": {"is_settled": false, "nearest_atoms_Å": {"O": [2.22, 2.22, 2.32, 2.32, 2.35, 2.35]}, "guest_off_its_site_Å": 0.01, "largest_move_of_a_host_atom_Å": 0.12, "the_cell's_moment_μB": 0, "highest_filled_orbital": {"eV": 0.43, "percent_on_the_guest": 13}, "lowest_empty_orbital": {"eV": 2.67, "percent_on_the_guest": 1}}}}, "HSE06": {"moments_and_shares": "Hirshfeld's and Voronoi's, in our DFT code", "nearest_atoms_of_the_replaced_atom_Å": {"O": [2.14, 2.14, 2.2, 2.21, 2.22, 2.23]}, "by_charge": {"+1": {"is_settled": false, "nearest_atoms_Å": {"O": [2.14, 2.14, 2.25, 2.25, 2.26, 2.26]}, "guest_off_its_site_Å": 0.03, "largest_move_of_a_host_atom_Å": 0.07, "the_cell's_moment_μB": 2, "moment_on_the_guest_μB": 0.13, "highest_filled_orbital": {"eV": -0.03, "percent_on_the_guest": 0}, "lowest_empty_orbital": {"eV": 1.05, "percent_on_the_guest": 7}}, "-1": {"is_settled": false, "no_atom_moved_in_this_functional": true, "nearest_atoms_Å": {"O": [2.22, 2.22, 2.32, 2.32, 2.34, 2.35]}, "guest_off_its_site_Å": 0.01, "largest_move_of_a_host_atom_Å": 0.12, "the_cell's_moment_μB": 0, "highest_filled_orbital": {"eV": 0.37, "percent_on_the_guest": 9}, "lowest_empty_orbital": {"eV": 3.61, "percent_on_the_guest": 1}}}}, "DD-RSH-CAM": {"moments_and_shares": "Hirshfeld's and Voronoi's, in our DFT code", "nearest_atoms_of_the_replaced_atom_Å": {"O": [2.14, 2.14, 2.21, 2.21, 2.22, 2.22]}, "by_charge": {"+1": {"is_settled": false, "nearest_atoms_Å": {"O": [2.15, 2.15, 2.26, 2.26, 2.52, 2.52]}, "guest_off_its_site_Å": 0.13, "largest_move_of_a_host_atom_Å": 0.24, "the_cell's_moment_μB": 2, "moment_on_the_guest_μB": 0.03, "highest_filled_orbital": {"eV": -0.03, "percent_on_the_guest": 0}, "lowest_empty_orbital": {"eV": 3.36, "percent_on_the_guest": 6}}, "-1": {"is_settled": false, "nearest_atoms_Å": {"O": [2.23, 2.23, 2.34, 2.34, 2.34, 2.34]}, "guest_off_its_site_Å": 0.02, "largest_move_of_a_host_atom_Å": 0.13, "the_cell's_moment_μB": 0, "highest_filled_orbital": {"eV": 0.3, "percent_on_the_guest": 7}, "lowest_empty_orbital": {"eV": 4.72, "percent_on_the_guest": 1}}}}}, "structure": {"host": {"relaxed_in": "r²SCAN", "relaxed_by": "our DFT code", "cell": {"a": 10.157}, "sites": [["In", "8a", 0, 0, 0], ["In", "24d", 0.2839, 0, 0.25], ["O", "48e", 0.0954, 0.1401, 0.6322]], "starting_structure": "a measured one from the Crystallography Open Database"}, "defect_in_r²SCAN": {"supercell_vectors_Å": [[0.0, 0.0, -10.157], [0.0, 10.157, 0.0], [10.157, 0.0, 0.0]], "the_16_nearest_atoms_from_the_guest_by_charge_Å": {"+1, not settled": [["O", -1.55, -0.99, -1.14], ["O", -1.55, 0.98, 1.14], ["O", 1.24, 1.43, 1.21], ["O", 0.81, 1.37, -1.6], ["O", 1.24, -1.44, -1.21], ["O", 0.81, -1.37, 1.6], ["In", 2.22, 0.01, -2.55], ["In", 2.22, -0.01, 2.56], ["In", 2.22, 2.55, -0.36], ["In", 2.22, -2.55, 0.36], ["In", -0.35, -2.21, -2.56], ["In", -0.35, 2.21, 2.57], ["O", 3.55, 0.97, -1.12], ["O", 3.55, -0.98, 1.12], ["In", -2.89, 0.01, -2.55], ["In", -2.89, -0.02, 2.56]], "-1, not settled": [["O", -1.59, -1.02, -1.17], ["O", -1.59, 1.02, 1.17], ["O", 0.85, -1.39, 1.64], ["O", 0.85, 1.39, -1.64], ["O", 1.28, -1.5, -1.26], ["O", 1.29, 1.51, 1.27], ["In", 2.2, 0.01, 2.53], ["In", 2.2, -0.01, -2.53], ["In", -0.34, -2.19, -2.53], ["In", -0.34, 2.19, 2.53], ["In", 2.19, -2.53, 0.34], ["In", 2.19, 2.53, -0.34], ["In", -2.88, 0.01, 2.54], ["In", -2.88, -0.01, -2.54], ["In", -2.87, 2.54, 0.35], ["In", -2.87, -2.54, -0.35]]}}}, "notes": {"on all the methods": ["Charges from +1 to −1 were calculated, in a supercell of 80 atoms whose images lie 10.2 Å apart. There, at one mean-value k-point, away from Γ, VASP relaxed 56 defect structures with PBEsol, and then, with r²SCAN, the best at each charge that the defect held. A relaxation stops, often at its first step in the second functional, once it is predicted to gain under 4 meV more in the first or 8 meV in the second (16 after its first step), and that gain is counted. One that runs out of steps may have up to 50 meV left. The size correction (after Kumagai and Oba) uses a static permittivity of 10.5. Of the structures in PBEsol, 12 began from random distortions on the reported site, at charges of +1, 0 and −1. Where PBEsol left other forms near the best there, the lowest few were relaxed in r²SCAN too. Last, at +1, 16 in PBEsol began with two of the host's O atoms joined. That stage found no clearly lower state that is counted. Each of two sites of In had its own search through the charges. The numbers here are for the site In2, on which the defect costs least in PBEsol at a charge of −1.", "The levels on the other site are only for information, and are from r²SCAN's energies in the first supercell, counted from HSE06's valence-band top. On In1 it costs 0.01 eV more in mid-gap, and has (+1/−1) unsettled at 1.03 eV. So a lower state on another site may have been missed.", "Only the nearest neighbours are listed, so longer bonds may be left out.", "An element's sites are numbered in the order in which the structure lists them.", "Every value leaves out spin–orbit coupling, which in r²SCAN hardly changes the host's gap.", "The host was relaxed with its symmetry kept. On a coarser k-mesh that both codes took, VASP's gap with the supercell's PAW files differs from our DFT code's in HSE06 by +0.003 eV (+0.1%), and in DD-RSH-CAM by −0.003 eV (−0.1%).", "DD-RSH-CAM's share of exact exchange comes from the electronic permittivity in r²SCAN, and wasn't made self-consistent. Fitted to the screening in the random-phase approximation on r²SCAN's bands, its inverse range is 1.40 Å⁻¹.", "The search can still miss a lower structure. In 91 settled defects of a random sample, twelve further random starting structures at each charge that they held lowered the least energy at some Fermi level by over 0.1 eV in 11, in r²SCAN's first supercell. The median of those falls was 0.4 eV (17% of the gap), and the largest 1.9 eV. Counting unstable charges too, 27 of 424 states fell by over 0.1 eV. This record's values include no such further random structures.", "To scale any error here, 0.1 eV is 3.8% of this crystal's gap in HSE06. The tests and other runs of ours that the methods' notes cite mostly used earlier builds of the programs."], "on r²SCAN": ["Aligned by the mean electrostatic potential, HSE06's valence-band top lies 0.75 eV below r²SCAN's, and its conduction-band bottom 0.19 eV above r²SCAN's, whose gap is 1.66 eV with the supercell's settings. Unless it is said below, a deep level stays put while those edges move, so its depth changes by that edge's shift.", "With r²SCAN, VASP also relaxed the states that are stable or nearly so in a larger supercell, of 160 atoms whose images lie 14.4 Å apart, and corrected them likewise. That changed their energies by −0.01 eV at +1 and −0.02 eV at −1. The results include those changes, while the structures are the first cell's. Any other charge takes the change of the nearest one that was repeated. Counting from the valence-band top, the first cell alone gave (+1/−1) unsettled at 1.04 eV.", "The level (0/−1) isn't settled: at a charge of 0, the search for a trapped hole found, as its lowest, one that has at most a quarter of its orbital on any one atom, and whose depth this method can't give. Such a carrier can still be a small polaron that one atom shares with its neighbours. By r²SCAN or r²SCAN+rVV10, with the self-interaction taken out, most that we examined had over two thirds of their orbital on seven atoms.", "At a charge of −1, it has 6 O at 2.22 to 2.35 Å, where In had 6 O at 2.14 to 2.23 Å. At a charge of +1, with two unpaired electrons and 72% of the atoms' spin on six O and one Cd, it has 6 O at 2.16 to 2.26 Å, where In had 6 O at 2.14 to 2.23 Å.", "These further numbers aren't settled. A state at a charge of 0 isn't counted, since a carrier might trap itself more deeply. If it is counted, then by r²SCAN's own states, at +1, 0 and −1, (+1/0) lies 0.74 eV above the valence-band top, and (0/−1) lies 1.27 eV below the conduction-band bottom. The formation energy in mid-gap is then 1.67 eV, under the conditions of growth that favour the defect most. At a charge of 0 the search for a trapped hole found one that is bound by 1.25 eV, but only 19% of it lies on its leading atom. The distortion that traps the hole costs 0.61 eV, so that its light would peak at 0.74 eV.", "At a charge of +1, but for the move of the valence-band top to HSE06's, holes are bound hardly more deeply than in the perfect crystal, if at all, and may lie on the host. So that charge isn't counted. Whether a charge more positive than 0 is stable isn't known, since that turns on an energy that this method can't give.", "These numbers aren't settled, and are only for information. The charges that came out stable are +1 and −1. With the Fermi level at the valence-band top, the formation energy came out at 0.93 eV at a charge of +1 and 2.77 eV or less at 0. A bound isn't a run's energy, but that of the next charge with a weakly bound carrier added. Counted from the valence-band top, the runs put the level (+1/−1) at 1.04 eV.", "O₂ is taken as no richer than at 1000 K and 1 bar, and all else is at 0 K.", "HSE06 often makes so wide a gap too narrow, by a few tenths of an eV or, in the widest, by over 2 eV, so levels may lie further from one edge or both than is given, and one just inside the true gap may be missed. The edges' error also passes into the formation energies of charged states, and of those with a shallow or localised carrier.", "The chemical potentials rest on energies at 0 K in r²SCAN, by our DFT code, of the elements, the host and any competing phases, each relaxed within its symmetry and searched for lower magnetic states in small cells. Those phases were picked from lists of known and predicted crystals by earlier calculations and learned potentials' estimates, so one may have been missed. Unmeasured cells that seem to be only the host with a little of the guest weren't counted.", "Between the charges +1 and −1 this Cd's Bader charge changes by only 0.12 e, so the carriers that make that difference probably lie mostly on the host's atoms."], "on HSE06": ["Our DFT code then relaxed the perfect cell and four of the defect's structures in HSE06, on the same lattice. The perfect cell's atoms hardly moved. The valence-band top and the gap of 2.61 eV are HSE06's by our DFT code for the crystal's own cell, whose atoms were relaxed likewise, but on a k-mesh and with its symmetry kept. That hardly changed the gap.", "The study in r²SCAN has these doubts. At a charge of +1, but for the move of the valence-band top to HSE06's, holes are bound hardly more deeply than in the perfect crystal, if at all, and may lie on the host. So that charge isn't counted. Whether a charge more positive than 0 is stable isn't known, since that turns on an energy that this method can't give. The hybrid started only from its structures and what those became in the other hybrid, so a level beside a charge of +1 isn't settled here either.", "At each structure's end our DFT code searched for a lower electronic state, with the net spin free. The atoms were held in that search, so it can miss a state that is lower only once they have moved. For the states that count it found none more than 0.03 eV lower.", "At a charge of +1 the defect was also relaxed from the structure and spin that it has in DD-RSH-CAM, which gave no clearly lower state that it holds tightly.", "With r²SCAN, VASP also relaxed the states that are stable or nearly so in a larger supercell, of 160 atoms whose images lie 14.4 Å apart, and corrected them likewise. That changed their energies by −0.01 eV at +1 and −0.02 eV at −1. HSE06 wasn't run in that cell, and its energies at those charges are given the same changes. Any other charge takes the change of the nearest one that was repeated.", "As the Fermi level rises through the gap, the defect's charge seems to go from +1 to −1. (+1/−1) isn't settled: at a charge of 0, the search for a trapped hole found, as its lowest, one that has at most a quarter of its orbital on any one atom, and whose depth this method can't give. Such a carrier can still be a small polaron that one atom shares with its neighbours. By r²SCAN or r²SCAN+rVV10, with the self-interaction taken out, most that we examined had over two thirds of their orbital on seven atoms. Whatever that state's energy, the charges +1 and −1 cross 0.66 eV above the valence-band top and 1.95 eV below the conduction-band bottom, so the acceptor level is at least that deep. The charge of +1 may not be stable at all, since the state at a charge of 0 may lie lower.", "Counting from the valence-band top, the study from r²SCAN's energies, in the same gap, has (+1/−1) unsettled at 1.04 eV. Not all of that study's levels are settled.", "At a charge of −1, it has 6 O at 2.22 to 2.35 Å, where In had 6 O at 2.14 to 2.23 Å. At a charge of +1, with two unpaired electrons and 50% of the atoms' spin on two O, it has 6 O at 2.14 to 2.26 Å, where In had 6 O at 2.14 to 2.23 Å.", "The defect's own relaxation in HSE06 gained 0.06 eV at +1 and 0.00 eV at −1.", "These further numbers aren't settled. A state at a charge of 0 isn't counted, since a carrier is held only weakly or loosely, and a distortion that wasn't calculated might trap it. If it is counted, then by HSE06's own states, at +1, 0 and −1, (+1/0) lies 0.42 eV above the valence-band top, and (0/−1) lies 0.90 eV above the valence-band top.", "HSE06 often makes so wide a gap too narrow, by a few tenths of an eV or, in the widest, by over 2 eV, so levels may lie further from one edge or both than is given, and one just inside the true gap may be missed.", "The search can miss holes that are trapped on separate anions, and the hybrid was given a further start for them only where its notes say so, on one choice of atoms. So a state with several holes may lie lower than any here, by some tenths of an eV or more, which would move or add levels on the valence band's side."], "on DD-RSH-CAM": ["Our DFT code then relaxed the perfect cell and four of the defect's structures in DD-RSH-CAM, on the same lattice. The perfect cell's atoms moved by up to 0.01 Å, which gained 0.03 eV, and the defect's structures were given the same moves beforehand. The valence-band top and the gap of 3.68 eV are DD-RSH-CAM's by our DFT code for the crystal's own cell, whose atoms were relaxed likewise, but on a k-mesh and with its symmetry kept. That hardly changed the gap. DD-RSH-CAM's share of exact exchange falls from 100% at short range to 23% at long range, which is the inverse of the crystal's electronic permittivity, and is half way between at 0.3 Å.", "The study in r²SCAN has these doubts. At a charge of +1, but for the move of the valence-band top to HSE06's, holes are bound hardly more deeply than in the perfect crystal, if at all, and may lie on the host. So that charge isn't counted. Whether a charge more positive than 0 is stable isn't known, since that turns on an energy that this method can't give. The hybrid started only from its structures and what those became in the other hybrid, so a level beside a charge of +1 isn't settled here either.", "At each structure's end our DFT code searched for a lower electronic state, with the net spin free. The atoms were held in that search, so it can miss a state that is lower only once they have moved. For the states that count it found none more than 0.03 eV lower.", "At a charge of +1 the defect was also relaxed from the structure and spin that it has in HSE06, which gave no clearly lower state that it holds tightly.", "With r²SCAN, VASP also relaxed the states that are stable or nearly so in a larger supercell, of 160 atoms whose images lie 14.4 Å apart, and corrected them likewise. That changed their energies by −0.01 eV at +1 and −0.02 eV at −1. DD-RSH-CAM wasn't run in that cell, and its energies at those charges are given the same changes. Any other charge takes the change of the nearest one that was repeated.", "As the Fermi level rises through the gap, the defect's charge seems to go from +1 to −1. (+1/−1) isn't settled: at a charge of 0, the search for a trapped hole found, as its lowest, one that has at most a quarter of its orbital on any one atom, and whose depth this method can't give. Such a carrier can still be a small polaron that one atom shares with its neighbours. By r²SCAN or r²SCAN+rVV10, with the self-interaction taken out, most that we examined had over two thirds of their orbital on seven atoms. Whatever that state's energy, the charges +1 and −1 cross 1.65 eV above the valence-band top and 2.03 eV below the conduction-band bottom, so the acceptor level is at least that deep. The charge of +1 may not be stable at all, since the state at a charge of 0 may lie lower.", "Counting from the valence-band top, the study from r²SCAN's energies, in HSE06's gap of 2.6 eV, has (+1/−1) unsettled at 1.04 eV. Not all of that study's levels are settled.", "At a charge of −1, it has 6 O at 2.23 to 2.34 Å, where In had 6 O at 2.14 to 2.22 Å. At a charge of +1, with two unpaired electrons and 83% of the atoms' spin on two O, it has 6 O at 2.15 to 2.52 Å, where In had 6 O at 2.14 to 2.22 Å.", "The defect's own relaxation in DD-RSH-CAM gained 0.74 eV at +1 and 0.01 eV at −1.", "These further numbers aren't settled. A state at a charge of 0 isn't counted, since a carrier is held only weakly or loosely, and a distortion that wasn't calculated might trap it. If it is counted, then by DD-RSH-CAM's own states, at +1, 0 and −1, the metastable (0/−1) lies 1.47 eV above the valence-band top, and the uncounted state at a charge of 0 misses being stable by 0.17 eV.", "In our tests on oxides of Zn, Cd or main-group metals, DD-RSH-CAM's gap was usually wider than the measured one, in nine of them by 0.7 eV on average. So this gap may be too wide, and levels may lie nearer one edge or both than is given.", "The search can miss holes that are trapped on separate anions, and the hybrid was given a further start for them only where its notes say so, on one choice of atoms. So a state with several holes may lie lower than any here, by some tenths of an eV or more, which would move or add levels on the valence band's side."]}, "run_times": ["HSE06 single point, with a search for lower states, in our DFT code (80 atoms): 14 s on one H100.", "HSE06 relaxation, with a search for lower states, in our DFT code, 5 runs (80 atoms): 13 to 42 s each on one H200.", "HSE06 band edges of the host in our DFT code (40 atoms): 54 s on 16 vCPUs (AMD EPYC).", "HSE06 relaxation of the host's own cell in our DFT code (40 atoms): 105 s on 8 vCPUs (AMD EPYC).", "HSE06 band edges of the host in our DFT code (40 atoms): 225 s on 8 vCPUs (Intel Xeon).", "DD-RSH-CAM single point, with a search for lower states, in our DFT code (80 atoms): 454 s on 8 vCPUs (AMD EPYC).", "DD-RSH-CAM relaxation, with a search for lower states, in our DFT code (80 atoms): 398 s on 8 vCPUs (AMD EPYC).", "DD-RSH-CAM band edges of the host in our DFT code (40 atoms): 102 s on 16 vCPUs (AMD EPYC).", "DD-RSH-CAM relaxation of the host's own cell in our DFT code (40 atoms): 226 s on 8 vCPUs (Intel Xeon).", "DD-RSH-CAM band edges of the host in our DFT code (40 atoms): 318 s on 8 vCPUs (AMD EPYC).", "DD-RSH-CAM relaxation, with a search for lower states, in our DFT code, 4 runs (80 atoms): 26 to 57 s each on one H200.", "HSE06 single point of a reference in our DFT code, 2 runs (1 to 2 atoms): 26 to 36 s each on 8 vCPUs (AMD EPYC).", "r²SCAN single point, with a search for lower states, in our DFT code, 3 runs (80 atoms): 42 to 165 s each on 8 vCPUs (AMD EPYC).", "r²SCAN single point of a reference in our DFT code, 2 runs (1 to 2 atoms): 3 to 4 s each on 8 vCPUs (AMD EPYC)."]}